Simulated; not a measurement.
{"formula": "CoNiZnGa", "space_group": "F-43m", "property": "optical response and colour of a metal", "method": {"name": "r²SCAN", "program": "dft", "known_error": "In our tests on 21 metals, its reflectance near 633 nm missed the measured one by 4 percentage points in the median, but by 19 to 28 in copper, TiN and AuAl₂, and in an earlier test by 38 in VN."}, "notes": ["The spectrum is that of independent particles, without local fields or spin–orbit coupling. The free electrons' damping isn't calculated, but taken as 0.1 eV. The transitions between bands are smeared by 0.1 eV, and their lifetimes, which would smooth peaks and dips, are left out.", "A reflectance is a flat surface's at normal incidence, and the colour is that of its mirror reflection in daylight. They and ε are means over polarisations. The film is free-standing and has that mean ε, and the sunlight is AM1.5G. The sphere is far smaller than the wavelength, and a value for a range is a mean over photon energy.", "These are the figures of the magnetic order that is given, and can change much with that order. The plasma energy and colour can be far off if the moments are false. Its magnetic order, with its orbitals, has less symmetry than the structure, and so adds to any difference between polarisations. Domains, or warmth, would average that part out.", "The lowest plasmon is taken as the first energy at which ε₁ rises through zero with an ε₂ under 2, or under 5 if that zero is sharp. The strongest peak of energy loss can lie far higher. Over 8 eV ε₁ often grazes zero, so the plasmon can be many eV wide, and another zero could have counted. Its energy hasn't been tested against measurement.", "The remaining notes are on the crystal's structure and ground state.", "r²SCAN puts the magnetic metals Cr, Fe and Co too low in energy beside many of their compounds, so one that has been made can seem unstable, most of all where that element is among its competing phases.", "r²SCAN can give a metal moments that are too large, or that the real one lacks, and can choose the wrong order."], "values": {"unscreened_plasma_energy_of_free_electrons_eV": 4.89, "polarisation_of_plasmon_and_onset": "in the direction in which the crystal conducts best", "lowest_plasmon_eV": 14.84, "interband_onset_eV": null, "reflectance_percent": {"450 nm": 45, "550 nm": 53, "633 nm": 63, "650 nm": 63}, "permittivity_at_633_nm": {"ε1": -8.2, "ε2": 19}, "interband_ε2": {"0.5 eV": 26, "0.75 eV": 17, "1 eV": 21, "1.25 eV": 28, "1.5 eV": 28, "2 eV": 17, "3 eV": 8.0, "5 eV": 10}, "plasmonic_quality_−ε1/ε2_at_633_nm": 0.44, "colour_CIELAB": {"L*": 79, "a*": 4, "b*": 10, "C*": 11}, "sunlight_absorbed_by_an_opaque_piece_percent": 42, "daylight_through_a_10_nm_film_percent": 31, "width_of_hyperbolic_range_eV": null, "absorption_of_a_small_sphere_in_water_um2_per_um3": {"400 to 700 nm": 22, "700 to 1350 nm": 5.3}, "mean_interband_ε2_from_800_to_2500_nm": 23}, "structure": {"cell": {"a": 5.734}, "sites": [["Co", "4a", 0, 0, 0], ["Ni", "4b", 0.5, 0.5, 0.5], ["Zn", "4c", 0.25, 0.25, 0.25], ["Ga", "4d", 0.75, 0.75, 0.75]], "relaxed_in": "r²SCAN", "starting_structure": "a calculated one from the Open Quantum Materials Database"}, "ground_state": {"method": "r²SCAN", "program": "dft", "energy_above_hull_meV_per_atom": 8, "magnetic_order": "antiferromagnetic"}, "notes_on_the_results": {"notes": ["The free electrons' plasma energy is 4.89 eV (5.3 at 12° from a, 5.3 at 12° from b and 3.9 along c). The plasmon is given for light polarised in the direction in which the crystal conducts best. That polarisation's ε₁ first rises through zero at 1.15 eV, but with an ε₂ of 25 that is too damped to count as a plasmon. The lowest zero that is sharp, or has little loss, is the plasmon at 14.84 eV.", "Up to 8 eV, the mean ε₂ of the transitions between bands has local peaks of 29 at 1.4 eV, 12 at 4.7 eV and 9.8 at 6.2 eV. For light polarised in the direction in which the crystal conducts best, the ε₂ of the transitions between bands is already over 1 at 0.3 eV, the lowest energy that is looked at, so no onset is given. A clear window, in which it stays under 1 just above the plasmon, is looked for only where the plasmon lies under 5 eV.", "At 633 nm, depending on the polarisation, the reflectance runs from 62 to 64%, a contrast of 2 points.", "Between 0.5 and 5 eV, a small sphere of it in water absorbs with its most prominent peak at 3.08 eV, where its cross-section for each volume is 35 μm² per μm³ and ε is −1.1 + 6.5i for the polarisation that absorbs most. By 5 eV that cross-section has risen further, to 47. The sphere's plasmon needs ε₁ near −3.5 and a small ε₂.", "From 2.52 eV to 3.16 eV, ε₁ is negative for one polarisation and positive for another, and that is the widest of several such stretches. But to count as hyperbolic it has to be larger in size than ε₂ in both, and no such range is 0.05 eV wide. Within that stretch it comes nearest at 3.09 eV, where ε is −0.93 + 6.5i along c and 1.2 + 7.9i along b.", "The order of its spins splits polarisations that the structure makes alike, so its contrast between polarisations and any hyperbolic range may owe something to that order, and aren't given as values."]}, "run_times": {"this_property": ["r²SCAN single point with independent-particle optics (8 atoms, 864 k-points, 113 bands, k·p interpolation between the k-points, spin-polarised): 3.3 min on 4 vCPUs (AMD EPYC)."]}}